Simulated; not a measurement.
{"formula": "CaPt2", "space_group": "Fd-3m", "property": "relaxed structure and formation energy", "method": {"name": "r²SCAN", "program": "our DFT code", "known_error": "On alloys and other crystals with few anions or none in our tests, it missed measured formation enthalpies by 0.05 eV per atom and volumes by 1.5% on average."}, "notes": ["A learned potential took the relaxation's first steps, and DFT finished it. No distortion of lower symmetry was looked for, except any that an order of spins or orbitals brings, so the crystal may be unstable against one.", "The values with spin–orbit coupling rest on a further run, with no atom moved. All the others leave it out. In our tests on six compounds, our DFT code and VASP differed by 0.01 eV per atom on average in the coupling's effect on the formation energy.", "The hull is built from a list of measured and predicted phases of these elements, in the same method. Most of those were relaxed by a learned potential and then loosely by DFT, which in a few left the potential's cell as it was.", "In our tests the cohesive energies of 22 transition metals missed by 0.4 eV per atom on average, and a compound carries its elements' errors in proportion.", "The states at the Fermi level are averaged over about 0.1 eV.", "The formation energy is relative to fcc Ca and fcc Pt."], "structure": {"origin_choice": 2, "cell": {"a": 7.652}, "sites": [["Ca", "8a", 0.125, 0.125, 0.125], ["Pt", "16d", 0.5, 0.5, 0.5]], "relaxed_in": "r²SCAN", "before_relaxation": {"source": "a calculated one from the Materials Project", "space_group": "Fd-3m", "origin_choice": 2, "cell": {"a": 7.661}, "sites": [["Ca", "8a", 0.125, 0.125, 0.125], ["Pt", "16d", 0.5, 0.5, 0.5]]}}, "values": {"formation_energy_eV_per_atom": -1.024, "energy_above_hull_meV_per_atom": 0, "cohesive_energy_eV_per_atom": 5.51, "band_gap_eV": 0.0, "states_at_fermi_level_per_eV_per_atom": 0.68, "unenhanced_sommerfeld_coefficient_mJ_per_K2_per_mol_of_atoms": 1.6, "density_g_per_cm3": 12.76, "volume_Å3_per_atom": 18.67, "magnetic_order": "none", "formation_energy_with_spin_orbit_eV_per_atom": -1.002, "band_gap_with_spin_orbit_eV": 0.0, "states_at_fermi_level_with_spin_orbit_per_eV_per_atom": 0.69, "dimensions_of_bonding": 3, "is_polar": false, "nearest_neighbours_Å": {"Pt–Pt": 2.71, "Ca–Pt": 3.17}, "neighbours": {"Ca": "12 Pt at 3.17 Å and 4 Ca at 3.31 Å", "Pt": "6 Pt at 2.71 Å and 6 Ca at 3.17 Å [icosahedron]"}, "lowest_mixture_of_other_formulas": [{"formula": "Ca2Pt3", "space_group": "Immm", "share_of_atoms": 0.556, "formation_energy_eV_per_atom": -1.006, "structure_is_from": "Alexandria"}, {"formula": "CaPt3", "space_group": "R-3m", "share_of_atoms": 0.444, "formation_energy_eV_per_atom": -0.824, "structure_is_by_analogy": true}], "energy_above_that_mixture_meV_per_atom": -99}, "notes_on_the_results": {"notes": ["Learned potentials relaxed some other structures of this formula and put them higher, and DFT didn't calculate them. The nearest is in space group P6_3/mmc, and is estimated to lie about 70 meV per atom higher.", "The relaxed crystal is itself among the listed phases, one from the Materials Project, and the Materials Project or the COD lists a sample in its space group.", "No lower state came from starting with parallel or opposed spins."]}, "run_times": {"relaxation_and_ground_state": ["Our DFT code, r²SCAN single point, 11 runs: from 2 s (6 atoms, 7×7×7 k-mesh, light settings) to 27 s (12 atoms, 216 k-points, spin-polarised, light settings) on 4 vCPUs (AMD EPYC), summing to 1.7 min.", "Our DFT code, r²SCAN single point (12 atoms, 256 k-points, spin-polarised, light settings): 11 s on 16 vCPUs (AMD EPYC).", "Our DFT code, r²SCAN relaxation (6 atoms, 7×7×7 k-mesh, 5 steps): 7 s on 4 vCPUs (AMD EPYC).", "Our DFT code, r²SCAN single point with band energies (6 atoms, 432 k-points, bands at 72 k-points): 4 s on 4 vCPUs (AMD EPYC).", "Our DFT code, r²SCAN single point with density of states (6 atoms, 6×6×6 k-mesh, 12×12×12 k-mesh for the density of states): 3 s on 4 vCPUs (AMD EPYC).", "Our DFT code, r²SCAN+SOC single point with density of states (6 atoms, 6×6×6 k-mesh, 12×12×12 k-mesh for the density of states): 12 s on 16 vCPUs (AMD EPYC).", "Together these used 14 vCPU-minutes."]}}